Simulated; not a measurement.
{"property": "capture of carriers at a defect's level", "host": "α-quartz SiO₂", "formula": "SiO2", "space_group": "P3_221", "defect": "As on a site of Si next to F on a site of O", "symbol": "As_Si–F_O", "level": "(+2/+1)", "method": "Every value is calculated by DFT, and not measured, in our plane-wave PAW DFT code. Each is under its method's name: the screened hybrid HSE06; DD-r²SCAN, which is r²SCAN with a share of 1/ε∞ = 0.417 of unscreened exact exchange; the middle-range hybrid HISS; or plain r²SCAN, whose gap is too narrow. The cell has 144 sites, on r²SCAN's lattice, with one mean-value k-point and smooth cutoffs centred on 510 eV (HSE06 and HISS) and 570 eV (DD-r²SCAN and r²SCAN). Each charge's start came from a search of many sites, shapes and spins in r²SCAN and HSE06, on an earlier build. HSE06 relaxed those starts. To find two states that a downhill path joins, one charge's structure is then given the other charge and relaxed. Each method relaxed both states at those spins, and followed each along the line through the minima, with closed shells kept unpolarised. Lower electronic states were searched for at both minima's structures, and not at the other points. The points take a looser SCF tolerance than the default, which moved a test's energy by under 0.2 meV. Where the carrier leaves its orbital on the defect, the difference of the two curves is extended as a straight line. Levels have Kumagai and Oba's correction (Phys. Rev. B 89, 195205), and count from that method's own band edges. The ions beyond the cell are added, as a second vibration that a point charge displaces, to the relaxation energies, Huang–Rhys factors, light, barriers and cross-sections. Cross-sections follow Alkauskas, Yan and Van de Walle (Phys. Rev. B 90, 075202), on each method's anharmonic curves. All take HSE06's electron–phonon coupling with the bands within 26 meV of the edge, uncorrected for the cell's charge, and a point charge's Sommerfeld factor at HSE06's harmonic mean mass. That analysis is by our own code. There is no spin–orbit coupling, dispersion term, vibrational entropy or narrowing of the gap by vibrations.", "lab_check": {"result": "This kind missed most of the marks that were set before it was compared with measurements. Only its levels passed. The figures are HSE06's, mostly for Si, Ge and GaN, and no gate oxide or silicon nitride was checked.", "levels": "Passed in HSE06 and DD-r²SCAN, and missed in the other two. 55 of 57 were found, and missed by 0.13 eV on average (10% of the gap), and by up to 0.67. DD-r²SCAN's missed by 0.13, HISS's by 0.18 and r²SCAN's by 0.28. Differences within a host missed by 0.14 eV, which is 90% of their mean size, though those over 0.2 eV had the right sign in 93% of pairs. The only three in oxides (Ga₂O₃ and ZnO) were all about 0.4 eV too shallow (34 to 71% of their depth). HSE06's gaps of GaN and AlN are 8% too narrow, and the other hybrids' 5 to 16% too wide. Oxides' gaps may be further off.", "relaxation_energies": "Missed. 20 were too large by 0.17 eV on average (53% of the measured mean), as an offset and not a factor, and the other hybrids' were larger still. In GaN about 0.07 eV of that comes from how the measured ones are defined. Changes within a host were good to 28%, and those over 0.1 eV had the right sign in 96% of pairs. Ten phonon energies were 37% too low, largely as they leave out the ions beyond the cell.", "light": "Missed. All 16 energies were too low, by 0.45 eV on average (17%; DD-r²SCAN's missed by 12% and HISS's by 11%) and by up to 1.3 in ZnO, though changes over 0.2 eV within a host all had the right sign. Ten widths in GaN were within 11% on average, but their order was unreliable.", "cross_sections": "Missed badly. 30 of 44 got a value. The 16 that release under three times their relaxation energy were off by a median factor of 10, and by up to 10⁵. The other 14 were off by a median factor of about 6,000, and by up to 10¹⁰ or more, nearly all too low, as were all 7 at attractive centres.", "barriers": "Missed. The cross-sections' own had a value for only 11, which missed by 0.02 eV on average, or as much as their size. Of the 16 classical barriers on the curves, 8 were under 0.1 eV, and the rest were 0.12 to 2.3 eV. So a high barrier or a small cross-section here doesn't show that the real capture is slow."}, "known_error": "A random sample, of 69 levels of 25 defects, was repeated in HSE06 in a cell about twice as large, at one k-point. In gaps over 2 eV the levels moved by 0.3% of the gap on average, the relaxation energies by 1.5% of their mean and the barriers by 5% of theirs. In narrower gaps those were 1.3%, 7% and 27%, the last mostly in a few cases. Cross-sections typically moved under twofold, but at worst by over 10⁵ (in Ge). By the later, fuller set of those repeats, about one in nine distances between the minima, and one in seven Huang–Rhys factors, moved by 10% or more. Searching 26 crossings in all coordinates changed their barriers by about 20% of their mean, and lowered 5 by over 0.1 eV. In a small cell, VASP's HSE06 repeated 172 sums of the two relaxation energies to 0.3% of their mean in the wider gaps, and to 0.5% in the narrower. In one more it ended in another electronic state, and was 55% higher. A barrier that rests on an extended curve is rough. Searching 61 defects again, with three times the random moves, found a lower state at 7 of their 183 stable charges (4%).", "definitions": "Q is the mass-weighted distance along the straight line from the higher charge's minimum (x = 0) to the lower's (x = 1). A charge's relaxation energy is its energy at the other's structure above its own minimum. Its phonon energy is from the cell's curvature along Q about that minimum, and its Huang–Rhys factor counts the phonons in its relaxation. A barrier on the curves is the least classical energy at which the two states meet, with the carrier at its band's edge. Tunnelling or a crossing off the line can make a real activation energy far lower, and a repulsive centre's field adds to it. Marcus's is (released − λ)²/4λ, for the mean relaxation energy λ, where the two are within twofold. A capture is inverted if it releases more than the final charge's relaxation energy. Light's energies are vertical ones, between the level and that band's edge. They're given where they lie in the gap and both charges keep the carrier on the defect, and don't show that it glows. A width is at half height, for a Gaussian. It takes one vibration along the line for all those in the cell, and so is narrower than they would give wherever soft and stiff ones both take part. A cross-section is for direct capture by many phonons alone, into one final structure, and is the coefficient over √(3kT/m), with the density-of-states mass. It leaves out capture through excited or hydrogen-like states, other vibrations, Auger capture and light, so a real one can be far larger. The carrier is taken to be in its band, though many oxides trap holes by themselves. A host's atom between the sites, with an empty site beside it, has sometimes just swung aside by about 1 Å, with its bonds whole. A small v is a vacancy.", "notes_with_values_in_HSE06_unless_they_name_another_method": ["Some of these results are doubtful; see the notes after them."], "band_gap_eV": {"HSE06": 7.82, "DD-r²SCAN": 10.58, "HISS": 8.97, "r²SCAN": 6.61}, "level_above_valence_band_eV": {"HSE06": 1.38, "DD-r²SCAN": 3.0, "HISS": 2.12, "r²SCAN": 0.37}, "distance_between_the_minima_u½Å": {"HSE06": 7.79, "DD-r²SCAN": 8.95, "HISS": 8.55, "r²SCAN": 7.57}, "longest_move_of_an_atom_Å": {"HSE06": 0.59, "DD-r²SCAN": 0.63, "HISS": 0.62, "r²SCAN": 0.57}, "part_of_each_relaxation_energy_from_ions_beyond_the_cell_eV": 0.33, "states": [{"charge": 2, "net_spin_μB": 0, "structure_in_HSE06": "One F lies on a 2-fold site of O, with 1 Si at 1.59 Å. One As lies between the sites, with 4 O at 1.63 to 1.85 Å. A 4-fold site of Si is empty, 1.67 Å from the F and 1.37 Å from the As. Those two atoms are 3.03 Å apart.", "relaxation_is_a_rough_one_from_an_extended_curve_in": "r²SCAN", "relaxation_energy_eV": {"HSE06": 2.28, "DD-r²SCAN": 2.86, "HISS": 2.73, "r²SCAN": 1.78}, "phonon_energy_meV": {"HSE06": 28, "DD-r²SCAN": 30, "HISS": 29, "r²SCAN": 26}, "Huang_Rhys_factor": {"HSE06": 73.0, "DD-r²SCAN": 86.0, "HISS": 84.0, "r²SCAN": 59.0}}, {"charge": 1, "net_spin_μB": 1, "structure_in_HSE06": "One F lies on a 2-fold site of O, with 1 Si at 1.58 Å. One As lies between the sites, with 3 O at 1.69 to 1.71 Å. A 4-fold site of Si is empty, 1.85 Å from the F and 1.13 Å from the As. Those two atoms are 2.97 Å apart.", "relaxation_energy_eV": {"HSE06": 3.26, "DD-r²SCAN": 3.88, "HISS": 3.71, "r²SCAN": 3.11}, "phonon_energy_meV": {"HSE06": 19, "DD-r²SCAN": 17, "HISS": 18, "r²SCAN": 19}, "Huang_Rhys_factor": {"HSE06": 160.0, "DD-r²SCAN": 210.0, "HISS": 190.0, "r²SCAN": 150.0}}], "electron_capture": {"reaction": "As_Si–F_O(+2) + e⁻ → As_Si–F_O(+1)", "centre": "attractive", "energy_released_eV": {"HSE06": 6.44, "DD-r²SCAN": 7.58, "HISS": 6.85, "r²SCAN": 6.23}, "barrier_on_the_curves_eV": {"HSE06": "not found, as too few points count", "DD-r²SCAN": "not found, as too few points count", "HISS": "not found, as too few points count", "r²SCAN": "not found, as too few points count"}, "Marcus's_barrier_eV": {"HSE06": 1.22, "DD-r²SCAN": 1.31, "HISS": 1.03, "r²SCAN": 1.47}, "emitted_light_eV": {"HSE06": 3.18, "DD-r²SCAN": 3.7, "HISS": 3.14, "r²SCAN": 3.12}, "its_width_at_0_K_eV": {"HSE06": 0.7, "DD-r²SCAN": 0.74, "HISS": 0.73, "r²SCAN": 0.71}, "absorbed_light_that_frees_the_carrier_eV": {"DD-r²SCAN": 10.44}, "no_cross_section": "The curves give none."}, "hole_capture": {"reaction": "As_Si–F_O(+1) + h⁺ → As_Si–F_O(+2)", "centre": "repulsive", "energy_released_eV": {"HSE06": 1.38, "DD-r²SCAN": 3.0, "HISS": 2.12, "r²SCAN": 0.37}, "barrier_on_the_curves_eV": {"DD-r²SCAN": 0.0, "HISS": 0.07}, "Marcus's_barrier_eV": {"HSE06": 0.17, "DD-r²SCAN": 0.01, "HISS": 0.09, "r²SCAN": 0.44}, "emitted_light_eV": {"DD-r²SCAN": 0.14}, "absorbed_light_that_frees_the_carrier_eV": {"HSE06": 4.64, "DD-r²SCAN": 6.88, "HISS": 5.83, "r²SCAN": 3.48}, "doubts_on_the_cross_section": "The coupling along the line is very weak, as it is where symmetry forbids it, so other vibrations, or a band just past the edge, may carry the capture. In HISS the curves cross close to the minimum at which the coupling was taken, where a coupling that is linear in the move vanishes, so the cross-section may be off tenfold or more, mostly by being too small. A point charge overstates the repulsion of so heavy or weakly screened a carrier.", "direct_multiphonon_cross_section_at_300_K_cm²": {"HSE06": "under 1e-24", "HISS": "under 1e-24", "r²SCAN": "under 1e-24"}, "in_HSE06": {"coupling_eV_per_u½Å": 0.0028, "coupling_taken_at": "As_Si–F_O(+1)", "Sommerfeld_factor_at_300_K": 4.2e-10}}, "agreement_between_methods": {"the_level_lies": {"in the gap's lower half": "HSE06, DD-r²SCAN, HISS and r²SCAN"}, "the_electron's_capture_is": {"inverted": "HSE06, DD-r²SCAN, HISS and r²SCAN"}, "the_hole's_capture_is": {"not inverted": "HSE06, HISS and r²SCAN", "inverted": "DD-r²SCAN"}, "range_of_λ_among_the_hybrids_as_percent_of_its_mean": 19}, "atoms_in_HSE06": {"orbital_that_takes_the_carrier": "By Löwdin's projections at x = 0.4 and one k-point, which can make like atoms differ, it has 44% on As1 (mostly s), 16% on O4 (mostly p), 12% on O2 (mostly p), 9% on O1 (mostly p) and 9% on O3 (mostly p), and 1% on the half of the atoms that is furthest from the defect.", "bonds_and_near_distances_that_change_most_Å_from_+2_to_+1": ["O4–As1 1.849 → 2.598", "Si2–O4 1.835 → 1.640", "O4–Si3 1.834 → 1.643", "O2–As1 1.643 → 1.701", "O1–As1 1.634 → 1.687", "O3–As1 1.663 → 1.712"], "columns": "atom | place at x = 0, in Å from the defect's middle | move to x = 1, in Å | moments at x = 0 and 1, in μB | Bader charges likewise", "nearest_atoms": ["F1 | -1.02 0.39 -1.13 | -0.08 0.33 -0.04 | 0.00 0.00 | -0.87 -0.87", "As1 | 0.99 -0.39 1.01 | -0.21 -0.12 -0.22 | 0.00 0.40 | 3.00 2.35", "Si1 | -2.47 0.20 -1.74 | -0.04 0.12 0.00 | 0.00 0.00 | 3.36 3.36", "O1 | 1.73 -0.40 -0.44 | -0.39 -0.05 -0.35 | 0.00 0.13 | -1.37 -1.37", "O2 | -0.17 -1.56 0.99 | -0.48 0.13 -0.31 | 0.00 0.15 | -1.34 -1.35", "O3 | 0.33 1.06 1.50 | -0.07 -0.02 -0.20 | 0.00 0.13 | -1.35 -1.36", "O4 | 2.31 -0.73 2.26 | 0.33 -0.09 0.32 | 0.00 0.11 | -1.48 -1.63", "Si2 | 3.53 -2.02 1.80 | 0.05 0.01 0.16 | 0.00 0.01 | 3.33 3.35", "Si3 | 2.46 0.34 3.74 | 0.10 -0.04 0.05 | 0.00 0.01 | 3.33 3.35"]}, "curves_in_HSE06": {"columns": "x | Q in u½Å | the cell's energy in eV above its own minimum, of As_Si–F_O(+2) | of As_Si–F_O(+1). Brackets mark a point that the curve leaves out, as one charge's electrons are changing their state there or before it, and a dash one that wasn't obtained.", "points": ["-0.50 | -3.90 | 2.668 | –", "-0.40 | -3.11 | 1.455 | (6.013)", "-0.29 | -2.24 | 0.636 | 4.934", "-0.20 | -1.53 | 0.262 | 4.238", "0.00 | 0.00 | 0.000 | 2.924", "0.20 | 1.56 | 0.164 | 1.801", "0.40 | 3.12 | 0.527 | 0.967", "0.60 | 4.68 | 0.973 | 0.414", "0.80 | 6.24 | 1.454 | 0.101", "1.00 | 7.79 | 1.948 | 0.000", "1.23 | 9.62 | 2.543 | 0.140", "1.48 | 11.56 | (3.265) | 0.614", "1.72 | 13.41 | (4.161) | 1.420", "1.96 | 15.26 | (5.372) | 2.620"]}, "host_crystal": {"primitive_cell_Å": ["4.9192 0.0000 0.0000", "-2.4596 4.2602 0.0000", "0.0000 0.0000 5.4160"], "supercell_matrix": [[-2, 1, 0], [-2, -3, 0], [2, 1, 2]], "nearest_image_Å": 13, "means_over_directions_in_r²SCAN": {"optical_permittivity": 2.4, "static_permittivity": 4.5, "mean_longitudinal_optical_phonon_meV": 124}, "masses_of_one_band_and_valley_in_HSE06": {"electron": {"density_of_states": 0.49, "harmonic_mean": 0.49}, "hole": {"density_of_states": 4.2, "harmonic_mean": 3.0}}}, "notes_on_the_results": {"notes_with_values_in_HSE06_unless_they_name_another_method": ["This As_Si–F_O(+2) lies 0.48 eV above the lowest that was found at that charge, and so is metastable. The level between the two charges' lowest states is at 1.87 eV from the valence band's edge.", "In As_Si–F_O(+2), As has left its site.", "In As_Si–F_O(+1), As has left its site.", "As_Si–F_O(+1) is never the lowest charge (a negative U), by at least 0.06 eV: +2 and 0 are equal at 1.80 eV from the valence band's edge.", "In the search for starts this pair at +2 lay above its separated parts at every Fermi level, so there it isn't bound, and would last only while they can't move.", "In DD-r²SCAN and HISS an atom moves by over 0.6 Å, so one straight vibration describes the change only roughly.", "A level that involves a strongly relaxed state can depend on the cell. "]}, "run_times": ["HSE06 relaxation and search for lower electronic states in our DFT code, 4 runs (144 atoms): 18 to 30 s each on one H100.", "HSE06 in our DFT code: both charges' relaxations, the points of both curves, and the searches for lower electronic states (144 atoms): 129 s on one H100.", "HSE06 relaxation of the perfect supercell, and band edges in the primitive cell, in our DFT code (144 atoms): 15 s on one H200.", "HSE06 electron–phonon couplings with the band edges in our DFT code (144 atoms): 117 s on one H100.", "DD-r²SCAN in our DFT code: both charges' relaxations, the points of both curves, and the searches for lower electronic states (144 atoms): 242 s on one H100.", "DD-r²SCAN relaxation of the perfect supercell, and band edges in the primitive cell, in our DFT code (144 atoms): 16 s on one H200.", "HISS in our DFT code: both charges' relaxations, the points of both curves, and the searches for lower electronic states (144 atoms): 319 s on one H100.", "HISS relaxation of the perfect supercell, and band edges in the primitive cell, in our DFT code (144 atoms): 24 s on one H200.", "r²SCAN in our DFT code: both charges' relaxations, the points of both curves, and the searches for lower electronic states (144 atoms): 954 s on 32 vCPUs (AMD EPYC 9755).", "r²SCAN relaxation of the perfect supercell, and band edges in the primitive cell, in our DFT code (144 atoms): 10 s on 32 vCPUs (AMD EPYC)."]}